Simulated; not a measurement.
{"formula": "Sc6NbO12", "space_group": "R-3", "property": "relaxed structure and formation energy", "method": {"name": "r²SCAN", "program": "dft", "known_error": "On oxides and halides in our tests, it missed measured formation enthalpies by 0.07 eV per atom and volumes by 1% on average. Its competing phases and elements may have used one too. Put on one zero, their energies agreed within 0.13 meV per atom in nine of ten, but about one magnetic run in fifty ended in another state."}, "notes": ["A learned potential took the relaxation's first steps, and DFT finished it. No distortion of lower symmetry was looked for, except any that an order of spins or orbitals brings, so the crystal may be unstable against one.", "The hull is built from a list of measured and predicted phases of these elements, in the same method. Most of those were relaxed by a learned potential and then loosely by DFT, which in a few left the potential's cell as it was.", "In our tests the cohesive energies of 22 transition metals missed by 0.4 eV per atom on average, and a compound carries its elements' errors in proportion.", "The states at the Fermi level are averaged over about 0.1 eV.", "A label such as O1 counts that element's sites, in the structure's order.", "No start had opposed spins.", "The formation energy is relative to hcp Sc (ferromagnetic in r²SCAN, unlike the real metal; the moments lower it by about 40 meV per atom), bcc Nb and O₂ molecules.", "Our list of phases has no other structure of this formula, so none was compared.", "Without a U, r²SCAN can turn an insulating oxide or halide with moments into a metal.", "r²SCAN can give a metal moments that are too large, or that the real one lacks, and can choose the wrong order."], "caution": "Some of these results are doubtful; see the notes after them.", "values": {"formation_energy_eV_per_atom": -3.528, "energy_above_hull_meV_per_atom": 72, "cohesive_energy_eV_per_atom": 6.93, "band_gap_eV": 0.0, "states_at_fermi_level_per_eV_per_atom": 0.43, "unenhanced_sommerfeld_coefficient_mJ_per_K2_per_mol_of_atoms": 1.02, "density_g_per_cm3": 4.24, "volume_Å3_per_atom": 11.42, "magnetic_order": "ferromagnetic", "kind_of_order_is_decided_in_this_method": false, "net_moment_μB_per_formula_unit": 1.0, "dimensions_of_bonding": 3, "is_polar": false, "nearest_neighbours_Å": {"Nb–O": 1.98, "Sc–O": 2.05}, "neighbours": {"Sc": "7 O (6 at 2.05 to 2.19 and 1 at 2.65 Å)", "Nb": "6 O at 1.98 Å [NbO₆ octahedron, angles 85 to 95°]", "O1": "1 Nb at 1.98 Å and 3 Sc (1 at 2.14, 1 at 2.17 and 1 at 2.65 Å)", "O2": "4 Sc at 2.05 to 2.19 Å"}, "shortest_distances_of_other_pairs_Å": {"Sc–Sc": 3.29, "Sc–Nb": 3.45}, "lowest_mixture_of_other_formulas": [{"formula": "Sc2O3", "space_group": "Ia-3", "share_of_atoms": 0.658, "formation_energy_eV_per_atom": -3.857, "structure_is_from": "the Materials Project"}, {"formula": "ScNbO4", "space_group": "P2/c", "share_of_atoms": 0.316, "formation_energy_eV_per_atom": -3.36, "structure_is_from": "the Materials Project"}, {"formula": "O2", "space_group": "C2/m", "share_of_atoms": 0.026, "formation_energy_eV_per_atom": -0.028, "structure_is_from": "the Materials Project"}], "energy_above_that_mixture_meV_per_atom": 72}, "structure": {"cell": {"a": 9.28, "c": 8.731}, "sites": [["Sc", "18f", 0.0352, 0.2516, 0.642], ["Nb", "3a", 0, 0, 0], ["O", "18f", 0.0263, 0.1935, 0.8803], ["O", "18f", 0.026, 0.2146, 0.394]], "relaxed_in": "r²SCAN", "before_relaxation": {"source": "a calculated one from the Alexandria database", "space_group": "R-3", "cell": {"a": 9.374, "c": 8.817}, "sites": [["Sc", "18f", 0.0333, 0.2501, 0.6408], ["Nb", "3a", 0, 0, 0], ["O", "18f", 0.0238, 0.193, 0.879], ["O", "18f", 0.025, 0.214, 0.3936]]}}, "notes_on_the_results": {"notes": ["The magnetic order is undecided, since the lowest states are too close to rank with confidence.", "Its Fermi level lies about 0.2 eV below a gap of about 4.0 eV, with 1 hole between them for every 19 atoms."]}, "run_times": {"relaxation_and_ground_state": ["The learned potential PET-MAD, first guess at the structure, which DFT may not use (19 atoms): 10 s on 4 vCPUs (Intel Xeon).", "r²SCAN single point, 2 runs (19 atoms): 8 s (144 k-points, light settings) and 11 s (54 k-points, spin-polarised) on 4 vCPUs (AMD EPYC).", "r²SCAN single point, 4 runs (19 atoms): from 7 s (144 k-points, spin-polarised, light settings) to 24 s (8×8×8 k-mesh, spin-polarised) on 16 vCPUs (AMD EPYC), summing to 50 s.", "r²SCAN relaxation (19 atoms, 160 k-points, spin-polarised, 5 steps): 13 s on 16 vCPUs (AMD EPYC).", "r²SCAN single point with band energies, 2 runs (19 atoms, 8×8×8 k-mesh, spin-polarised): 20 s (bands at 13 k-points) and 35 s (bands at 202 k-points) on 16 vCPUs (AMD EPYC).", "Together these used 33 vCPU-minutes."]}}